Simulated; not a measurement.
{"formula": "Cs3Y3PuO8", "space_group": "R-3m", "property": "relaxed structure and formation energy", "method": {"name": "r²SCAN+U (U = 1 eV on Pu)", "program": "dft", "known_error": "On 18 oxides and halides of Np and Pu in our tests, each left out of the fit of its elements' energies, it missed measured formation enthalpies by 0.04 eV per atom on average, but, partly against estimated enthalpies, it put some halides 0.05 to 0.27 too low."}, "notes": ["A learned potential took the relaxation's first steps, and DFT finished it. No distortion of lower symmetry was looked for, except any that an order of spins or orbitals brings, so the crystal may be unstable against one.", "The values with spin–orbit coupling rest on a further run, with no atom moved and the spins started along c. All the others leave it out.", "The hull is built from a list of measured and predicted phases of these elements, in the same method. Most of those were relaxed by a learned potential and then loosely by DFT, which in a few left the potential's cell as it was.", "The energies of the metals with a U, and of O₂, F₂ and Cl₂, each have a shift that is fitted to measured formation enthalpies.", "The density takes Pu's mass number as 244.", "A label such as O1 counts that element's sites, in the structure's order.", "The formation energy is relative to bcc Cs, hcp Y (ferromagnetic in r²SCAN, unlike the real metal; the moments lower that metal by about 40 meV per Y atom), Pu's fitted energy and O₂'s fitted energy.", "Our list of phases has no other structure of this formula, so none was compared.", "The moments on plutonium are the spins alone, without the orbital moment, which opposes the spin and is usually as large or larger. The real moments on plutonium, and their order, may be quite different, or they may vanish.", "Plutonium has no stable isotope, so this crystal is radioactive.", "The formation energy isn't corrected for spin–orbit coupling.", "In our tests on NpO₂ and PuO₂, the gap in r²SCAN+U was 0.9 to 1.4 eV too narrow (against the measured gaps in McCleskey et al., J. Appl. Phys. 113, 013515, 2013).", "With spin–orbit coupling a gap in r²SCAN+U is usually too narrow, so it needn't be nearer the real one than the gap without.", "r²SCAN+U can choose the wrong magnetic order, or give one to a crystal that really has none."], "caution": "Some of these results are doubtful; see the notes after them.", "structure": {"cell": {"a": 7.027, "c": 20.803}, "sites": [["Cs", "9d", 0.5, 0, 0.5], ["Y", "9e", 0.5, 0, 0], ["Pu", "3a", 0, 0, 0], ["O", "6c", 0, 0, 0.28], ["O", "18h", 0.163, 0.837, 0.0517]], "relaxed_in": "r²SCAN+U (U = 1 eV on Pu)", "before_relaxation": {"source": "a calculated one from the Alexandria database", "space_group": "R-3m", "cell": {"a": 7.057, "c": 20.999}, "sites": [["Cs", "9d", 0.5, 0, 0.5], ["Y", "9e", 0.5, 0, 0], ["Pu", "3a", 0, 0, 0], ["O", "6c", 0, 0, 0.2804], ["O", "18h", 0.1611, 0.8389, 0.0523]]}}, "values": {"formation_energy_eV_per_atom": -3.081, "energy_above_hull_meV_per_atom": 17, "band_gap_eV": 1.93, "gap_is_direct": false, "least_direct_gap_eV": 2.06, "density_g_per_cm3": 5.81, "volume_Å3_per_atom": 19.77, "magnetic_order": "ferromagnetic", "kind_of_order_is_decided_in_this_method": false, "net_moment_μB_per_formula_unit": 4.0, "band_gap_with_spin_orbit_eV": 1.76, "dimensions_of_bonding": 3, "is_polar": false, "nearest_neighbours_Å": {"Pu–O": 2.26, "Y–O": 2.31, "Cs–O": 3.11}, "neighbours": {"Cs": "6 O (2 at 3.11 and 4 at 3.12 Å)", "Y": "6 O (2 at 2.31 and 4 at 2.32 Å) [YO₆ octahedron, angles 78 to 102°]", "Pu": "6 O at 2.26 Å [PuO₆ octahedron, angles 81 to 99°]", "O1": "3 Y at 2.31 Å and 3 Cs at 3.11 Å", "O2": "1 Pu at 2.26 Å, 2 Y at 2.32 Å and 2 Cs at 3.12 Å"}, "shortest_distances_of_other_pairs_Å": {"Cs–Cs": 3.51, "Y–Y": 3.51, "Y–Pu": 3.51}, "lowest_mixture_of_other_formulas": [{"formula": "Cs2PuO3", "space_group": "Cmc2_1", "share_of_atoms": 0.4, "formation_energy_eV_per_atom": -2.47, "structure_is_by_analogy": true}, {"formula": "Y2O3", "space_group": "Ia-3", "share_of_atoms": 0.333, "formation_energy_eV_per_atom": -3.96, "structure_is_from": "the Materials Project"}, {"formula": "CsYO2", "space_group": "P6_3/mmc", "share_of_atoms": 0.267, "formation_energy_eV_per_atom": -2.964, "structure_is_from": "the Materials Project"}], "energy_above_that_mixture_meV_per_atom": 17}, "notes_on_the_results": {"notes": ["Through its 6 O, Y shares edges with 4 Y and 2 Pu. Through its 6 O, Pu shares edges with 6 Y. That count leaves out Cs.", "The magnetic order is undecided, since the lowest states are too close to rank with confidence. The spins lie 7.0 Å or more apart and hardly couple, so they would be paramagnetic at all but the lowest temperatures.", "Occupations of the f shells' natural orbitals, out of 1 for each spin, with U = 1 eV on Pu: Pu, majority 0.99 × 4, 0.20, 0.12 × 2 and minority 0.15, 0.10 × 2, 0.05, 0.04 × 2, 0.00. These 5f orbitals are found without spin–orbit coupling, which would mix them, so the real states are combinations of them.", "The electrons with a U may settle in several states, and this is the lowest that a search found in this cell.", "The band gap is indirect, from Γ to the zone-boundary point k = (0.5, 0, 0.5). Both edges of the gap belong to the majority spin. The least direct gap within one spin lies at the zone-boundary point k = (0.5, 0, 0.5). Here k is in the reciprocal axes of the conventional cell."]}, "run_times": {"relaxation_and_ground_state": ["The learned potential PET-OMat, first guess at the structure, which DFT may not use (15 atoms): 11 s on 4 vCPUs (Intel Xeon).", "r²SCAN+U single point, 7 runs (spin-polarised): from 20 s (15 atoms, 25 k-points, light settings) to 89 s (15 atoms, 50 k-points) on 4 vCPUs (Intel Xeon), summing to 5.0 min.", "r²SCAN+U single point, 4 runs (spin-polarised): from 15 s to 32 s (both of those: 30 atoms, 32 k-points, light settings) on 16 vCPUs, summing to 94 s.", "r²SCAN+U search for the lowest filling of the orbitals, 2 runs (15 atoms, spin-polarised, light settings): 21 s (2×2×2 k-mesh) and 63 s (16 k-points) on 4 vCPUs (Intel Xeon).", "r²SCAN+U relaxation (15 atoms, 50 k-points, spin-polarised, 6 steps): 66 s on 16 vCPUs (Intel Xeon).", "r²SCAN+U single point with band energies, 2 runs (15 atoms, 162 k-points, spin-polarised): 27 s (bands at 32 k-points) and 40 s (bands at 29 k-points) on 16 vCPUs (Intel Xeon).", "r²SCAN+U single point with band energies (15 atoms, 25 k-points, bands at 11 k-points, spin-polarised): 42 s on 4 vCPUs (Intel Xeon).", "r²SCAN+U+SOC single point with band energies, 2 runs (15 atoms, 25 k-points): 33 s (bands at 11 k-points) and 4.6 min (with a search for the band edges over many further k-points) on 16 vCPUs.", "Together these used 2.9 vCPU-hours."]}}